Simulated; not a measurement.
{"formula": "MnFeGa", "space_group": "I4mm", "property": "plasma frequency and Fermi velocity", "method": {"name": "r²SCAN", "program": "The DFT code and BoltzTraP2 26.3.1", "known_error": "In our tests on 28 metals, its plasma frequencies missed the measured ones by 13% in the median and were mostly too high, most of all in the magnets Fe and FeSn, at 1.7 and 2.6 times the measured."}, "notes": ["BoltzTraP2 interpolated the bands from 444 irreducible k-points. The sums over the Fermi surface are at 300 K, without spin–orbit coupling. The plasma frequency is Drude's, unscreened. All electrons are taken to have one mean free path λ, which isn't calculated. Correlations that make electrons heavier are left out.", "These are the figures of the magnetic order that is given, and can change much with that order.", "The remaining notes are on the crystal's structure and ground state.", "r²SCAN puts the magnetic metals Cr, Fe and Co too low in energy beside many of their compounds, so one that has been made can seem unstable, most of all where that element is among its competing phases.", "r²SCAN can give a metal moments that are too large, or that the real one lacks, and can choose the wrong order.", "r²SCAN's large moments on Mn made several metals' volumes over 5% too large in our tests."], "caution": "The crystal's structure or ground state is in some doubt; see the notes after the results.", "structure": {"cell": {"a": 3.067, "c": 8.495}, "sites": [["Mn", "2a", 0, 0, 0], ["Fe", "2a", 0, 0, 0.3345], ["Ga", "2a", 0, 0, 0.6767]], "relaxed_in": "r²SCAN", "starting_structure": "a calculated one from the Alexandria database"}, "values": {"plasma_frequency_eV": 5.92, "rms_fermi_velocity_1e5_m_per_s": 4.2, "resistivity_times_mean_free_path_1e-16_ohm_m2": 10.2, "lowest_plasma_frequency_eV": 5.9, "highest_plasma_frequency_eV": 5.93, "resistivity_times_mean_free_path_along_best_axis_1e-16_ohm_m2": 9.46, "resistivity_times_mean_free_path_along_worst_axis_1e-16_ohm_m2": 12.2, "spin_polarisation_of_current_percent": 87}, "ground_state": {"method": "r²SCAN", "program": "dft", "energy_above_hull_meV_per_atom": 98, "magnetic_order": "ferromagnetic"}, "notes_on_the_results": {"notes": ["The plasma frequency is 5.93 eV in the ab plane and 5.90 along c, with a root mean square of 5.92.", "The resistivity times λ is 9.46 × 10⁻¹⁶ Ω m² in the ab plane and 12.2 along c, with a harmonic mean of 10.2.", "The mean plasma frequency is 5.73 eV for the majority spin and 1.50 eV for the minority spin, which add in squares. In these sums the two spins have 0.17 and 0.84 states per eV and atom, with root-mean-square velocities of 9.91 and 1.17 × 10⁵ m/s. With one relaxation time, the current's spin polarisation is 87%, in favour of the majority spin.", "The remaining notes are on the crystal's structure and ground state.", "The crystal's relaxation moved far from the starting structure.", "Another structure of this formula, one from OQMD in space group Pnma, lies 86 meV per atom below the crystal."]}, "run_times": {"this_property": ["r²SCAN single point with band energies, 2 runs (3 atoms, 5,400 k-points, spin-polarised): 41 s (bands at 180 k-points) and 51 s (bands at 320 k-points) on 4 vCPUs (AMD EPYC).", "r²SCAN single point with band energies (3 atoms, 5,400 k-points, bands at 444 k-points, spin-polarised): 17 s on 16 vCPUs (AMD EPYC).", "BoltzTraP2, band interpolation and Boltzmann transport, 2 runs (3 atoms): 12 s (6 bands, 180 irreducible k-points) and 12 s (5 bands, 444 irreducible k-points) on 4 vCPUs (AMD EPYC).", "Together these used 12 vCPU-minutes."]}}